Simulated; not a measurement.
{"formula": "K2GeSeS2", "space_group": "P-1", "property": "orbital make-up of the electronic states", "method": {"name": "r²SCAN+rVV10, with Löwdin's projections of the states", "program": "our DFT code", "known_error": "In our tests on 61 crystals, our DFT code and VASP agreed within 0.05 eV on a centre and 1 point on a share nine times in ten, but another choice of orbitals often changes a share by 10 to 60% of itself, and typically moves a centre by 0.1 eV, or by 0.3 for an early metal's d and 0.7 for a metal's p."}, "notes": ["Our DFT code projects the states on free atoms' orbitals, made orthogonal by Löwdin's method, and our own script averages over energy, so counts and shares are approximate.", "A shell's centre is the mean energy of the middle 80% of its filled states, over all its element's atoms, and its marks are the means around their 10% and 90% points. Its count includes its share of the bonds, so a formally empty shell has one too.", "Energies are from the valence-band top, and states are counted down to −17 eV. A shell may have gaps between its marks, so its centre is a mean and needn't be a level. Weight in a distant band can pull a mark far out, and the centre too.", "The shares of the highest filled and the lowest empty state are means over any states that are degenerate with them. Those within 0.3 eV can differ, since a flatter band nearby can outweigh that state.", "The rest of the states lies in shells that aren't named, such as most elements' outer s, or in no orbital, as between the atoms. Most metals' empty p shells aren't projected on, so their neighbours' counts and shares take in part of that weight.", "These states are calculated without spin–orbit coupling, which would split Se 4p.", "The remaining notes are on the crystal's structure and ground state.", "The gap in r²SCAN+rVV10 is typically 20 to 30% too narrow, by our tests."], "values": {"filled_shells": {"K 3p": {"electrons_per_atom": 6.0, "centre_eV": -12.79, "lower_mark_eV": -13.0, "upper_mark_eV": -12.5}, "Ge 4s": {"electrons_per_atom": 1.2, "centre_eV": -9.45, "lower_mark_eV": -14.2, "upper_mark_eV": -6.2}, "Ge 4p": {"electrons_per_atom": 2.2, "centre_eV": null, "lower_mark_eV": null, "upper_mark_eV": -2.3}, "Se 4p": {"electrons_per_atom": 4.9, "centre_eV": -0.96, "lower_mark_eV": -3.6, "upper_mark_eV": -0.1}, "S 3p": {"electrons_per_atom": 4.8, "centre_eV": -1.74, "lower_mark_eV": -4.9, "upper_mark_eV": -0.3}}, "shares_within_0.3_eV_of_the_valence_band_top_percent": {"Se 4p": 62, "S 3p": 36, "the rest": 2}, "shares_within_0.3_eV_of_the_conduction_band_bottom_percent": {"S 3p": 36, "Ge 4s": 30, "Se 4p": 10, "Ge 4p": 8, "the rest": 16}, "shares_of_the_highest_filled_state_percent": {"Se 4p": 68, "S 3p": 30, "the rest": 2}, "shares_of_the_lowest_empty_state_percent": {"S 3p": 33, "Ge 4s": 29, "Ge 4p": 10, "Se 4p": 7, "the rest": 21}}, "structure": {"cell": {"a": 6.68, "b": 7.276, "c": 8.187, "alpha": 74.66, "beta": 71.65, "gamma": 67.2}, "sites": [["K", "2i", 0.0938, 0.1881, 0.1327], ["K", "2i", 0.3631, 0.5442, 0.301], ["Ge", "2i", 0.365, 0.0553, 0.6854], ["Se", "2i", 0.1549, 0.3838, 0.7194], ["S", "2i", 0.2847, 0.9527, 0.4766], ["S", "2i", 0.3751, 0.8242, 0.914]], "relaxed_in": "r²SCAN+rVV10", "starting_structure": "a calculated one from the Open Quantum Materials Database"}, "ground_state": {"method": "r²SCAN+rVV10", "program": "our DFT code", "energy_above_hull_meV_per_atom": 2, "magnetic_order": "none"}, "notes_on_the_results": {"notes": ["Part of Ge 4p lies far down, among the s bands, which pull its lower mark down to −12.3 eV, and can pull its centre too, which comes out at −5.64 eV, so neither is given as a value.", "The highest energy at which K 3p holds most of the states is −12.66 eV, and the next band begins 0.30 eV above that."]}, "run_times": {"this_property": ["Our DFT code, r²SCAN+rVV10 single point with density of states (12 atoms, 80 k-points, 720-point k-mesh for the density of states): 34 s on 16 vCPUs (AMD EPYC)."]}}